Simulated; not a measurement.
{"formula": "Cs6AuI2Br3", "space_group": "C2/m", "property": "band gap", "method": {"name": "HSE06, without phonons or spin–orbit coupling, but for the values that name the coupling", "program": "dft", "known_error": "In our tests on 150 semiconductors to which it gave 1 to 4 eV, HSE06 missed the measured gap by 0.3 eV on average, and was up to about 1 eV too narrow in ionic ones."}, "notes": ["The change that spin–orbit coupling makes to the gap is from HSE06 made self-consistent with it.", "Coordinates of k are in the reciprocal axes of the conventional cell."], "structure": {"cell": {"a": 22.712, "b": 5.204, "c": 10.433, "beta": 103.49}, "sites": [["Cs", "4i", 0.1627, 0, 0.5943], ["Cs", "4i", 0.1654, 0, 0.0703], ["Cs", "4i", 0.4949, 0, 0.2468], ["Au", "2a", 0, 0, 0], ["I", "4i", 0.3344, 0, 0.6676], ["Br", "2c", 0, 0, 0.5], ["Br", "4i", 0.3311, 0, 0.1645]], "relaxed_in": "r²SCAN+rVV10", "starting_structure": "a calculated one from the Alexandria database"}, "values": {"band_gap_eV": 3.96, "gap_type": "indirect", "valence_top_at": "zone-boundary point k = (0.5, 0.5, −0.5)", "conduction_bottom_at": "zone-boundary point k = (0, 0, 0.5)", "least_direct_gap_eV": 4.08, "least_direct_gap_at": "zone-boundary point k = (0.5, 0.5, −0.5)", "band_gap_with_spin_orbit_eV": 3.93, "least_direct_gap_with_spin_orbit_eV": 4.02}, "ground_state": {"method": "r²SCAN+rVV10", "program": "dft", "energy_above_hull_meV_per_atom": 59, "band_gap_eV": 3.67, "band_gap_with_spin_orbit_eV": 3.62, "magnetic_order": "none"}, "run_times": {"this_property": ["HSE06 single point with band energies, 2 runs (12 atoms, 10 k-points): 14 s (bands at 5 k-points) and 24 s (bands at 1 k-point) on 16 vCPUs.", "HSE06+SOC single point with band energies (12 atoms, 10 k-points, bands at 1 k-point): 60 s on 32 vCPUs (Intel Xeon).", "Together these used 42 vCPU-minutes."]}}